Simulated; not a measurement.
{"formula": "K4NaPa3Se8", "space_group": "R-3m", "property": "magnetic ground state among collinear orders", "method": {"name": "r²SCAN+rVV10", "program": "dft", "known_error": "On compounds of Ce, Yb and the actinides in our tests, it told rightly whether a magnet has a net moment or is an antiferromagnet in 29 of 41, and gave moments to 30 of 43 that have no magnetic order. Its competing phases and elements may have used any of our builds. Put on one zero, their energies agreed within 0.13 meV per atom in nine of ten, but about one magnetic run in fifty ended in another state."}, "notes": ["The moments are spins alone, and a site's is that within a sphere whose radius is about 0.4 of its atom's shortest bond.", "The values with spin–orbit coupling rest on a further run, with no atom moved and the spins started along c. All the others leave it out.", "The polarisation is averaged over about 0.1 eV.", "Few compounds of Pa have been made, so a missing competing phase is likelier than usual.", "A partly filled 5f shell has several states in r²SCAN, and a calculation can end in one that is up to 0.1 eV per atom above the lowest, with another gap and another ranking of the magnetic orders.", "The moments on protactinium are the spins alone, without the orbital moment, which opposes the spin and is usually as large or larger. The real moments on protactinium, and their order, may be quite different, or they may vanish.", "r²SCAN+rVV10 can give a metal moments that are too large, or that the real one lacks, and can choose the wrong order."], "caution": "Some of these results are doubtful; see the notes after them.", "structure": {"cell": {"a": 8.469, "c": 22.789}, "sites": [["K", "3a", 0, 0, 0], ["K", "9e", 0.5, 0, 0], ["Na", "3b", 0, 0, 0.5], ["Pa", "9d", 0.5, 0, 0.5], ["Se", "6c", 0, 0, 0.2377], ["Se", "18h", 0.1605, 0.8395, 0.0966]], "relaxed_in": "r²SCAN+rVV10", "starting_structure": "a calculated one from the Alexandria database"}, "values": {"magnetic_order": "ferromagnetic", "kind_of_order_is_decided_in_this_method": false, "net_moment_μB_per_formula_unit": 4.0, "magnetisation_T": 0.099, "site_moments_μB": {"Pa": 1.13}, "spin_polarisation_at_fermi_level_percent": 100, "whole_band_gap_of_the_insulating_spin_eV": 2.73, "with_spin_orbit": {"sizes_of_spin_moments_μB": {"Pa": 1.02}, "net_spin_moment_μB_per_formula_unit": 3.75}, "without_it_on_the_same_k_points": {"sizes_of_spin_moments_μB": {"Pa": 1.13}, "net_spin_moment_μB_per_formula_unit": 4.0}, "list_of_orders": [{"order": "parallel spins", "energy_meV_per_magnetic_atom": 0}, {"order": "spins opposed in none of the Pa–Pa pairs at 4.23 Å and all at 7.98 Å", "energy_meV_per_magnetic_atom": 1.4}, {"order": "spins opposed in 2/3 of the Pa–Pa pairs at 4.23 Å and 1/3 at 7.98 Å", "energy_meV_per_magnetic_atom": 21}, {"order": "spins opposed in 1/3 of the Pa–Pa pairs at 4.23 Å and 1/6 at 7.98 Å", "energy_meV_per_magnetic_atom": 24}]}, "ground_state": {"method": "r²SCAN+rVV10", "program": "dft", "energy_above_hull_meV_per_atom": 25}, "notes_on_the_results": {"notes": ["By their coarse meshes of k-points, the list's energies can be several meV off.", "The magnetic order is undecided, since the lowest states are too close to rank with confidence. One of them has opposed spins and no net moment, and the values are for another.", "This is the lowest state found from seven collinear starts. The list's distances and energies, per Pa, are from rougher runs with fewer k-points, on the structure relaxed from parallel spins. With the full k-points, and relaxed only where that promised a gain, the best other state lies 0.9 meV per Pa higher. The list leaves out further states, from +24 up.", "It is a half-metal, with its gap in the minority spin. r²SCAN puts the filled 5f levels of protactinium too high and the empty ones too low, which can close a gap, and then makes its magnetic order and spin polarisation unreliable."]}}